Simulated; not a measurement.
{"step": "Al(N(CH3)2)2Cl* → Al(N(CH3)2)2* + Cl*", "face": "Al₃Ta(110)", "about": "Part of a network of reactions for the thermal atomic layer deposition of Al3Ta on itself. The slab was cut from the crystal at rev-vdW-DF2's lattice (a = 3.846, c = 8.550 Å), and is 8.1 Å thick, with its lowest 57% of atoms held and Al outermost. In rev-vdW-DF2 it had the lowest surface energy of 23 endings of 9 low-index faces that aren't polar, each in its smallest cell, at chemical potentials midway between those of the film's equilibria with its two neighbouring solids. In rev-vdW-DF2's tests of this slab with Cl, CO and an adatom, a finer k-mesh than the energies' moved an energy of adsorption by up to 0.01 eV (0.7%), a wider cell (where the site was the same) by 0.01 eV (0.6%), and more held layers by 0.04 eV (2.3%), where the percentages are of those energies' mean size.", "method": "Plane-wave PAW DFT in our DFT code. rev-vdW-DF2 made the structures and vibrations, from starts that learned potentials proposed, and r²SCAN+rVV10, optB88-vdW and RPBE are single points on those structures. optB88-vdW is close kin to rev-vdW-DF2, so their agreement shows little, and RPBE has no dispersion, so it binds large fragments too weakly. A star marks what is adsorbed. Each fragment is alone in its cell on a clean face, where a film that grows is crowded and rough. Energies are electronic, with no zero-point energy unless they say so. The slab is Al66Ta18, with its lowest 48 atoms held, in a cell of 1.40 nm² by 25 Å, with a dipole correction. Its k-mesh is 2×2 shifted for structures and 3×3 for energies, which are extrapolated from a Gaussian smearing of 0.2 eV. Each energy had a search for lower electronic states. rev-vdW-DF2's also tested for a magnet, and the other methods have spin only where it found one. Wavenumbers are with the slab held still, so by the reduced mass the stretch of a bond to one of its atoms is too low, by up to about half where that atom is much the lighter. Reactants and products are each at their lowest found, and apart, from runs that aren't among those timed here. Free molecules and solids were relaxed in rev-vdW-DF2 too, in cells and meshes of their own, and each method has one cutoff for them and the slab. Atoms count as bonded within 1.22 times the sum of their covalent radii plus 0.1 Å, and hollows of different stacking aren't told apart.", "search": "The learned potential PET-MAD began 18 scans and 40 guesses with the bonds half made, and refined the lowest, which it also tried at 24 other places. Another learned potential climbed from 32 copies of the lowest tops. DFT tried 3 of the lowest paths, and a lower one may exist. Moves between sites and conformers are taken to be faster than the step. One calculator jumped between all these structures, which is the likely cause of any warning on its trajectory's energy.", "known_errors": ["Against 15 barriers of small molecules on Ru, Rh, Ir and NiAl, derived from measurements (three are those of functionals that match molecular beams, one of them RPBE), the mean absolute error was 0.41 eV (46% of the mean size) in rev-vdW-DF2, 0.50 (55%) in r²SCAN+rVV10, 0.35 (39%) in optB88-vdW and 0.16 (18%) in RPBE. On average rev-vdW-DF2 put the 7 from the gas 0.56 eV (77%) too low, the 5 splittings on the surface 0.29 eV (31%) too low and the 3 recombinations 0.28 eV (22%) too high. In rev-vdW-DF2, 29 differences between them of over 0.2 eV (0.87 on average) were 58% off, and 86% had the right sign. So rev-vdW-DF2 missed our pass mark (0.2 eV and 25%, with differences under 50% off and 85% right in sign). RPBE met it. Trends between faces are barely tested. No measured case had a halogen, a precursor or a large ligand, or was on Mo or a silicide.", "In all 26 whole reactions that were checked against tabulated enthalpies (of metal halides, carbonyls and RuO₄), all four methods put the way from the gaseous precursor to the film too far uphill, by a mean 1.6 to 1.9 eV a molecule (47% to 57% of the mean size). Their spread doesn't show this error, and how it's shared among the steps is unknown.", "A random 162 steps were searched again on PET-MAD alone, about three times as hard and from another seed. In rev-vdW-DF2 its top was over 0.1 eV lower (about 14% of a typical barrier) in 24, and that much higher in 11. Only 10 of the lower ones were converged saddles that lead to the products, and those were at most 0.5 eV lower.", "As a test of the program alone, VASP made r²SCAN+rVV10 single points on the same structures for 1099 steps of smaller fragments without spin. Its barriers differed from our DFT code's by a mean 0.004 eV (0.6% of their mean size), and by at most 0.03."], "outcome": "The top is a saddle that was converged on DFT's forces, with a negative curvature along its mode. DFT relaxations from its two sides gave the structures before and after it. Those could stop at 0.05 eV/Å, so either may be a shelf and no true minimum.", "top_above_the_reactants_eV": {"rev-vdW-DF2": 0.6, "r²SCAN+rVV10": 0.71, "optB88-vdW": 0.63, "RPBE": 0.5, "range": "0.21 eV, 34% of their mean size (0.11 eV without RPBE)"}, "top_above_the_free_molecule_eV": {"rev-vdW-DF2": -2.51, "r²SCAN+rVV10": -2.61, "optB88-vdW": -2.5, "RPBE": -1.06, "range": "1.55 eV, 71% of their mean size (0.11 eV without RPBE)", "signs": "agree"}, "reaction_energy_eV": {"rev-vdW-DF2": 0.64, "r²SCAN+rVV10": 0.75, "optB88-vdW": 0.69, "RPBE": 0.43, "range": "0.32 eV, 51% of their mean size (0.11 eV without RPBE)", "signs": "agree"}, "rates": {"about": "By transition-state theory, at kT/h over the highest in free energy of the top and the two sides, with no tunnelling, diffusion or count of equivalent paths. Where two fragments meet, a constant is per site, and is to be multiplied by both coverages. The adsorbate's atoms vibrate harmonically on a rigid slab, with imaginary modes and those under 50 cm⁻¹ raised to that, which understates the entropy of what is loosely bound.", "°C": [200, 300, 400], "forward": {"rev-vdW-DF2_zero_point_change_to_the_top_eV": -0.04, "rev-vdW-DF2_prefactor_over_the_top_at_300_°C_per_s": "9.8e+12", "log10_rate_constant_per_s": {"rev-vdW-DF2": [6.9, 8.0, 8.8], "r²SCAN+rVV10": [5.8, 7.1, 8.0], "optB88-vdW": [6.7, 7.8, 8.6], "RPBE": [8.0, 8.9, 9.6], "range": [2.2, 1.8, 1.6], "range_without_RPBE": [1.1, 0.9, 0.8]}}, "backward": {"rev-vdW-DF2_zero_point_change_to_the_top_eV": 0.01, "rev-vdW-DF2_prefactor_over_the_top_at_300_°C_per_s": "1.2e+12", "log10_rate_constant_per_s": {"rev-vdW-DF2": [12.4, 12.4, 12.3], "r²SCAN+rVV10": [12.4, 12.4, 12.3], "optB88-vdW": [12.7, 12.6, 12.5], "RPBE": [11.3, 11.4, 11.5], "range": [1.4, 1.2, 1.0], "range_without_RPBE": [0.3, 0.2, 0.2]}}, "from_the_gas": {"about": "Of an ideal gas that is trapped at every collision, and then either leaves or takes this step, on 15 sites a nm².", "collisions_per_site_and_s_at_10_Pa": [6600.0, 6000.0, 5500.0], "log10_chance_per_collision": {"rev-vdW-DF2": [0.0, 0.0, 0.0], "r²SCAN+rVV10": [0.0, 0.0, 0.0], "optB88-vdW": [0.0, 0.0, 0.0], "RPBE": [0.0, 0.0, -0.1], "range": [0.0, 0.0, 0.1], "range_without_RPBE": [0.0, 0.0, 0.0]}}}, "in_rev-vdW-DF2": {"apart": {"Al(N(CH3)2)2Cl*": "Al to 4 Al and 1 Ta; N to 1 Al (×2)", "Al(N(CH3)2)2*": "Al to 4 Al and 1 Ta; N to 1 Al (×2)", "Cl*": "Cl to 2 Al"}, "along_the_path": {"before": {"eV_against_the_top_on_the_structures_mesh": -0.36, "parting_Al1–Cl20_Å": 2.33, "bonded": "Al to 3 Al and 1 Ta; N to 1 Al (×2); Cl to 1 Al"}, "top": {"eV_against_the_top_on_the_structures_mesh": 0.0, "parting_Al1–Cl20_Å": 3.55, "bonded": "Al to 4 Al and 1 Ta; N to 1 Al (×2); Cl to 2 Al"}, "after": {"eV_against_the_top_on_the_structures_mesh": -0.12, "parting_Al1–Cl20_Å": 4.99, "bonded": "Al to 4 Al and 1 Ta; N to 1 Al (×2); Cl to 1 Al"}}, "at_the_top": {"bonds_to_the_slab_Å": {"Al1–Ta(s)": [2.59], "Al1–Al(s)": [2.77, 2.81, 2.88, 2.99], "N6–Al(s)": [2.13], "N15–Al(s)": [2.13], "Cl20–Al(s)": [2.37, 2.73]}, "own_bonds_Å": {"Al1–N6": 1.96, "C2–N6": 1.48, "N6–C7": 1.48, "Al1–N15": 1.95, "C11–N15": 1.48, "N15–C16": 1.48}, "bader_charge_e": "not given, as its basins were doubtful", "work_function_eV": {"clean": 4.01, "with_it": 3.37}, "d_band_centre_of_the_bonded_atoms_when_clean_eV": 0.47, "largest_move_of_a_slab_atom_Å": 0.2, "wavenumbers_cm-1": "27i 67 77 93 104 122 131 161 182 190 198 203 230 239 245 263 282 285 342 372 400 422 502 537 881 883 1015 1017 1073 1074 1086 1089 1133 1135 1203 1205 1384 1386 1410 1412 1414 1416 1432 1434 1436 1440 1452 1457 2883 2885 2900 2901 2940 2944 2950 2953 2955 2967 3009 3030", "structure_Å": "Al1 0.00 0.00 1.32; C2 2.18 1.32 2.92; H3 2.66 2.30 3.10; H4 2.88 0.68 2.37; H5 1.99 0.85 3.90; N6 0.93 1.50 2.16; C7 0.05 2.41 2.94; H8 0.52 3.40 3.05; H9 -0.92 2.55 2.44; H10 -0.14 2.00 3.95; C11 -2.40 -0.70 2.75; H12 -2.83 0.07 2.08; H13 -2.17 -0.24 3.73; H14 -3.18 -1.47 2.92; N15 -1.19 -1.30 2.15; C16 -0.67 -2.34 3.07; H17 0.23 -2.82 2.64; H18 -0.40 -1.91 4.05; H19 -1.43 -3.12 3.23; Cl20 2.84 -1.94 2.17; Ta(s) -0.09 0.01 -1.27; Al(s) -1.52 2.16 -0.10; Al(s) 1.29 -2.17 -0.07; Al(s) 1.28 2.18 0.17; Al(s) -1.51 -2.09 0.19; Al(s) 3.98 -2.11 0.10"}}, "notes": ["No barrier was sought between the gas and its adsorbed state.", "In rev-vdW-DF2, r²SCAN+rVV10, optB88-vdW the top lies below the reactants or the products, so the barrier is only the rise to the higher of those."], "run_times": ["a search for a fragment's poses with the learned potential PET-MAD (104 atoms): 799 s on 16 vCPUs (AMD EPYC).", "a search for a step's saddles with the learned potential PET-MAD (104 atoms): 1,488 s on 16 vCPUs (AMD EPYC).", "rev-vdW-DF2 search for a saddle and its ends in our DFT code, with the learned potential PET-MAD choosing the steps, 2 runs (104 atoms): 717 to 730 s each on 16 vCPUs (Intel Xeon).", "rev-vdW-DF2 relaxation of a slab in our DFT code (84 atoms): 35 s on 16 vCPUs (AMD EPYC).", "rev-vdW-DF2 single point on a slab in our DFT code, with a search for lower electronic states, 3 runs (84 to 104 atoms): 18 to 620 s each on 16 vCPUs (AMD EPYC, Intel Xeon).", "r²SCAN+rVV10 single point on a slab in our DFT code, with a search for lower electronic states, 2 runs (84 to 104 atoms): 126 to 148 s each on 16 vCPUs (AMD EPYC).", "optB88-vdW single point on a slab in our DFT code, with a search for lower electronic states, 2 runs (84 to 104 atoms): 29 to 88 s each on 16 vCPUs (AMD EPYC).", "RPBE single point on a slab in our DFT code, with a search for lower electronic states, 2 runs (84 to 104 atoms): 28 to 55 s each on 16 vCPUs (AMD EPYC).", "searches for saddles and their ends with a learned potential, and not DFT (104 atoms): 20 s on one shared H100.", "rev-vdW-DF2 force constants of an adsorbate by finite differences in our DFT code, 4 runs (104 atoms): 419 to 712 s each on 16 vCPUs (AMD EPYC, Intel Xeon)."]}